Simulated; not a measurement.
{"formula": "Ca2YAu", "space_group": "P4mm", "property": "Mössbauer parameters", "of": {"nucleus": "197Au"}, "method": {"name": "r²SCAN", "program": "dft", "known_error": "Those of linear gold(I) were 11 to 38% too small, and those of square-planar gold(III) up to 1.9 mm/s off, most of all where the measured one is near zero. These runs use the DFT code's usual PAW data, as the ground state did."}, "notes": ["The hyperfine field rests on the calculated magnetic order, leaves out its orbital and dipolar parts, which can be as large, and isn't given as a value. It has hardly been tested at this nucleus, and may be several times off.", "Spin–orbit coupling is left out, which can move the gradients at and beside Au. In our tests it moved some heavy elements' by next to nothing, and Bi's in Bi₂Se₃ by over half.", "The gradients are those of the magnetic state, whose order, uneven filling of the orbitals or slight distortion can give a site a gradient or an asymmetry that the structure's symmetry forbids.", "The line was fitted to shifts from −1.47 to +2.45 mm/s, so one outside that range may be further off."], "caution": "The crystal's structure or ground state is in some doubt; see the notes after the results.", "values": {"sites": {"Au": {"isomer_shift_mm_per_s": null, "quadrupole_splitting_mm_per_s": -0.47, "Vzz_1e21_V_per_m2": -4.46, "asymmetry": 0, "Vzz_axis": "along c", "contact_hyperfine_field_T": null}}}, "structure": {"cell": {"a": 3.668, "c": 9.498}, "sites": [["Ca", "1a", 0, 0, 0], ["Ca", "1b", 0.5, 0.5, 0.3337], ["Y", "1a", 0, 0, 0.6402], ["Au", "1b", 0.5, 0.5, 0.7969]], "relaxed_in": "r²SCAN", "starting_structure": "a calculated one from the Alexandria database"}, "ground_state": {"method": "r²SCAN", "program": "dft", "energy_above_hull_meV_per_atom": 86, "magnetic_order": "ferromagnetic", "kind_of_order_is_decided_in_this_method": false}, "notes_on_the_results": {"notes": ["The parameters are for atoms at rest. Velocities are for the γ ray of 77.3 keV. The splitting has the sign of eQVzz, for the ground level's tabulated quadrupole moment Q of +547 mb (Stone, IAEA, INDC(NDS)-0833, 2021).", "At Au the isomer shift comes out as +6.74 mm/s.", "At Au the calculation gives a contact hyperfine field of +7.5 T, counted as positive along the crystal's net spin moment.", "By Löwdin's projections in the DFT code, Au's d orbitals hold 9.61 electrons, and dxy + dx²−y² − (dxz + dyz)/2 − dz² is −0.01, with z along the axis of Vzz. These counts move charge from anions to cations, so they compare only between sites with like neighbours, and to about 0.03 electron. A positive imbalance makes Vzz more positive, but uneven p orbitals, which aren't counted, often outweigh it.", "The isomer shift is against a source in Pt, from the density at the nucleus by a straight line that is fitted to the measured shifts of 12 sites. It misses those by nearly a fifth of their range, so the shift isn't given as a value.", "The remaining notes are on the crystal's structure and ground state.", "The magnetic order is undecided, since no order with opposed spins was tried. DFT often gives a metal weak moments that the real one lacks, so this one's may not be real."]}, "run_times": {"this_property": ["r²SCAN single point with electric field gradients (4 atoms, 7,744 k-points, spin-polarised): 3.5 min on 16 vCPUs (Intel Xeon).", "r²SCAN single point with electric field gradients on a coarser k-mesh as a check (4 atoms, 2,904 k-points, spin-polarised): 4.5 min on 4 vCPUs (Intel Xeon).", "r²SCAN single point (4 atoms, 1,620 k-points, spin-polarised): 3.1 min on 4 vCPUs (Intel Xeon).", "Together these used 87 vCPU-minutes."]}}